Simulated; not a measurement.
{"formula": "Sc2MgRh4In", "space_group": "P4/mmm", "property": "relaxed structure and formation energy", "method": {"name": "r²SCAN", "program": "dft", "known_error": "On alloys and other crystals with few anions or none in our tests, it missed measured formation enthalpies by 0.05 eV per atom and volumes by 1.5% on average. Its competing phases and elements may have used one too. Put on one zero, their energies agreed within 0.13 meV per atom in nine of ten, but about one magnetic run in fifty ended in another state."}, "notes": ["A learned potential took the relaxation's first steps, and DFT finished it. No distortion of lower symmetry was looked for, except any that an order of spins or orbitals brings, so the crystal may be unstable against one.", "The hull is built from a list of measured and predicted phases of these elements, in the same method. Most of those were relaxed by a learned potential and then loosely by DFT, which in a few left the potential's cell as it was.", "In our tests the cohesive energies of 22 transition metals missed by 0.4 eV per atom on average, and a compound carries its elements' errors in proportion.", "The states at the Fermi level are averaged over about 0.1 eV.", "A label such as Sc1 counts that element's sites, in the structure's order.", "Our list of phases has no other structure of this formula, so none was compared."], "structure": {"cell": {"a": 4.487, "c": 6.353}, "sites": [["Sc", "1a", 0, 0, 0], ["Sc", "1d", 0.5, 0.5, 0.5], ["Mg", "1b", 0, 0, 0.5], ["Rh", "4i", 0, 0.5, 0.2536], ["In", "1c", 0.5, 0.5, 0]], "relaxed_in": "r²SCAN", "before_relaxation": {"source": "a calculated one from the Open Quantum Materials Database", "space_group": "P4/mmm", "cell": {"a": 4.519, "c": 6.397}, "sites": [["Sc", "1a", 0, 0, 0], ["Sc", "1d", 0.5, 0.5, 0.5], ["Mg", "1b", 0, 0, 0.5], ["Rh", "4i", 0, 0.5, 0.2546], ["In", "1c", 0.5, 0.5, 0]]}}, "values": {"formation_energy_eV_per_atom": -0.887, "energy_above_hull_meV_per_atom": 0, "cohesive_energy_eV_per_atom": 5.13, "band_gap_eV": 0.0, "states_at_fermi_level_per_eV_per_atom": 0.3, "unenhanced_sommerfeld_coefficient_mJ_per_K2_per_mol_of_atoms": 0.71, "density_g_per_cm3": 8.32, "volume_Å3_per_atom": 15.99, "magnetic_order": "none", "dimensions_of_bonding": 3, "is_polar": false, "nearest_neighbours_Å": {"Mg–Rh": 2.74, "Sc–Rh": 2.74, "Rh–In": 2.76}, "neighbours": {"Sc1": "8 Rh at 2.76 Å, 4 In at 3.17 Å and 2 Mg at 3.18 Å", "Sc2": "8 Rh at 2.74 Å, 4 Mg at 3.17 Å and 2 In at 3.18 Å", "Mg": "8 Rh at 2.74 Å and 6 Sc (4 at 3.17 and 2 at 3.18 Å)", "Rh": "4 Sc (2 at 2.74 and 2 at 2.76 Å), 2 Mg at 2.74 Å, 2 In at 2.76 Å and 6 Rh (1 at 3.13, 4 at 3.17 and 1 at 3.22 Å)", "In": "8 Rh at 2.76 Å and 6 Sc (4 at 3.17 and 2 at 3.18 Å)"}, "lowest_mixture_of_other_formulas": [{"formula": "ScRh2In", "space_group": "Fm-3m", "share_of_atoms": 0.5, "formation_energy_eV_per_atom": -0.926, "structure_is_from": "the Materials Project"}, {"formula": "ScMgRh2", "space_group": "Fm-3m", "share_of_atoms": 0.5, "formation_energy_eV_per_atom": -0.838, "structure_is_from": "the Materials Project"}], "energy_above_that_mixture_meV_per_atom": -5}, "notes_on_the_results": {"notes": ["The formation energy is relative to hcp Sc (ferromagnetic in r²SCAN, unlike the real metal; the moments lower it by about 40 meV per atom), hcp Mg, fcc Rh and tetragonal In.", "No lower state came from starting with parallel spins."]}, "run_times": {"relaxation_and_ground_state": ["The learned potential PET-MAD, first guess at the structure, which DFT may not use (8 atoms): 12 s on 4 vCPUs (Intel Xeon).", "r²SCAN single point, 5 runs (8 atoms): from 11 s (72 k-points, spin-polarised) to 19 s (256 k-points, spin-polarised, light settings) on 4 vCPUs (AMD EPYC), summing to 68 s.", "r²SCAN relaxation (8 atoms, 294 k-points, 5 steps): 29 s on 4 vCPUs (AMD EPYC).", "r²SCAN relaxation (8 atoms, 720 k-points, 4 steps): 13 s on 16 vCPUs (AMD EPYC).", "r²SCAN single point with band energies (8 atoms, 360 k-points, bands at 186 k-points): 30 s on 4 vCPUs (AMD EPYC).", "Together these used 13 vCPU-minutes."]}}